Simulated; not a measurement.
{"formula": "MnInF3", "space_group": "P-1", "property": "relaxed structure and formation energy", "method": {"name": "r²SCAN+U+rVV10 (U = 1.7 eV on Mn)", "program": "dft", "known_error": "On oxides and halides with a U in our tests, it missed measured formation enthalpies by 0.03 eV per atom and volumes by 2% on average; but in 131 F-rich crystals, r²SCAN+rVV10, mostly without a U, made every volume smaller than the measured one, by 6% on average. Its competing phases and elements may have used one too. Put on one zero, their energies agreed within 0.13 meV per atom in nine of ten, but about one magnetic run in fifty ended in another state."}, "notes": ["A learned potential took the relaxation's first steps, and DFT finished it. No distortion of lower symmetry was looked for, except any that an order of spins or orbitals brings, so the crystal may be unstable against one.", "The hull is built from a list of measured and predicted phases of these elements, in the same method. Most of those were relaxed by a learned potential and then loosely by DFT, which in a few left the potential's cell as it was.", "The energies of the metals with a U, and of O₂, F₂ and Cl₂, each have a shift that is fitted to measured formation enthalpies.", "In our tests on fluorides of Cr and Co, the method favoured the metal's higher valence by about 0.2 eV per metal atom, which bears on the energy above the hull.", "A label such as F1 counts that element's sites, in the structure's order.", "The formation energy is relative to Mn's fitted energy, fcc In and F₂'s fitted energy.", "Its gap is called direct or indirect in the zone of the magnetic cell, which is twice as large as the crystal's primitive cell and folds its bands.", "In our tests on five chlorides and bromides, the gap in r²SCAN with a U was up to 1.5 eV too narrow. We have tested no fluoride, whose gap may be several eV too narrow.", "r²SCAN+U+rVV10 can choose the wrong magnetic order, or give one to a crystal that really has none."], "values": {"formation_energy_eV_per_atom": -2.431, "energy_above_hull_meV_per_atom": 88, "band_gap_eV": 1.54, "gap_is_direct": false, "least_direct_gap_eV": 1.81, "density_g_per_cm3": 4.69, "volume_Å3_per_atom": 16.06, "magnetic_order": "antiferromagnetic", "kind_of_order_is_decided_in_this_method": true, "net_moment_μB_per_formula_unit": 0.0, "dimensions_of_bonding": 3, "is_polar": false, "nearest_neighbours_Å": {"Mn–F": 2.08, "In–F": 2.35}, "neighbours": {"Mn": "6 F at 2.08 to 2.19 Å", "In": "3 F (1 at 2.35, 1 at 2.37 and 1 at 2.38 Å) [InF₃ trigonal pyramid]", "F1": "2 Mn at 2.12 and 2.14 Å (104° apart) and 1 In at 2.38 Å", "F2": "1 Mn at 2.08 Å and 2 In at 2.35 and 2.37 Å", "F3": "3 Mn (1 at 2.15, 1 at 2.18 and 1 at 2.19 Å)"}, "shortest_distances_of_other_pairs_Å": {"In–In": 3.22, "Mn–Mn": 3.28, "Mn–In": 3.8}, "lowest_mixture_of_other_formulas": [{"formula": "MnF2", "space_group": "Pbcn", "share_of_atoms": 0.45, "formation_energy_eV_per_atom": -2.944, "structure_is_from": "the Materials Project"}, {"formula": "MnIn2F6", "space_group": "P-1", "share_of_atoms": 0.45, "formation_energy_eV_per_atom": -2.654, "structure_is_from": "Alexandria"}, {"formula": "In", "share_of_atoms": 0.1}], "energy_above_that_mixture_meV_per_atom": 88}, "structure": {"cell": {"a": 4.272, "b": 5.878, "c": 6.909, "alpha": 98.72, "beta": 92.99, "gamma": 109.55}, "sites": [["Mn", "2i", 0.1203, 0.2687, 0.4209], ["In", "2i", 0.3852, 0.7628, 0.1047], ["F", "2i", 0.0489, 0.893, 0.3295], ["F", "2i", 0.0711, 0.3636, 0.146], ["F", "2i", 0.3416, 0.6496, 0.554]], "relaxed_in": "r²SCAN+U+rVV10 (U = 1.7 eV on Mn)", "before_relaxation": {"source": "a calculated one from the Alexandria database", "space_group": "C2/m", "cell": {"a": 11.27, "b": 4.214, "c": 7.554, "beta": 98.3}, "sites": [["Mn", "4i", 0.1339, 0, 0.4186], ["In", "4i", 0.3834, 0, 0.1194], ["F", "4i", 0.0584, 0, 0.6678], ["F", "4i", 0.1784, 0, 0.1594], ["F", "4i", 0.3279, 0, 0.5391]]}}, "notes_on_the_results": {"notes": ["The crystal's relaxation began in space group C2/m with 10 atoms in the primitive cell, and didn't keep that symmetry.", "Through its 6 F, Mn shares edges with 3 Mn, and corners with 2 Mn (Mn–F–Mn 156°) and 4 In. Through its 3 F, In shares an edge with 1 In, and corners with 4 Mn.", "Another structure of this formula, one from the Materials Project in space group R3m, lies 33 meV per atom below the crystal. That structure has a formation energy of −2.464 eV per atom and 15.1 Å³ per atom, and is listed with 5 atoms in its primitive cell. On its own mesh of k-points, that structure's gap is 3.2 eV in r²SCAN+U+rVV10 (a full calculation may find another magnetic order, and a gap that differs by about 1 eV).", "The MnF₂ in the mixture lies 3 meV per atom below its usual form, which is in space group P4_2/mnm (COD 9007535).", "Occupations of the d shells' natural orbitals, out of 1 for each spin, with U = 1.7 eV on Mn: Mn, majority 1.00 × 3, 0.99 × 2 and minority 0.07, 0.06, 0.03 × 2, 0.02."]}, "run_times": {"relaxation_and_ground_state": ["The learned potential PET-OMat, first guess at the structure, which DFT may not use (10 atoms): 9 s on 4 vCPUs (Intel Xeon).", "r²SCAN+U+rVV10 single point, 5 runs (10 atoms, spin-polarised): from 10 s (60 k-points, light settings) to 22 s (60 k-points) on 4 vCPUs (AMD EPYC), summing to 71 s.", "r²SCAN+U+rVV10 single point, 29 runs (spin-polarised): from 6 s (20 atoms, 30 k-points, light settings) to 28 s (20 atoms, 120 k-points) on 16 vCPUs (AMD EPYC), summing to 5.0 min.", "r²SCAN+U+rVV10 relaxation, 7 runs (spin-polarised): from 12 s (10 atoms, 240 k-points, 2 steps) to 73 s (20 atoms, 120 k-points, 13 steps) on 16 vCPUs (AMD EPYC), summing to 2.7 min.", "r²SCAN+U+rVV10 single point with band energies, 3 runs (20 atoms, 120 k-points, spin-polarised): from 25 s (bands at 60 k-points) to 46 s (bands at 146 k-points) on 16 vCPUs (AMD EPYC), summing to 1.7 min.", "Together these used 2.6 vCPU-hours."]}}